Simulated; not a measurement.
{"formula": "LaRh2Bi", "space_group": "R-3m", "property": "plasma frequency and Fermi velocity", "method": {"name": "r²SCAN", "program": "The DFT code and BoltzTraP2 26.3.1", "known_error": "In our tests on 28 metals, its plasma frequencies missed the measured ones by 13% in the median and were mostly too high, most of all in the magnets Fe and FeSn, at 1.7 and 2.6 times the measured."}, "notes": ["BoltzTraP2 interpolated the bands from 627 irreducible k-points. The sums over the Fermi surface are at 300 K, without spin–orbit coupling. The plasma frequency is Drude's, unscreened. All electrons are taken to have one mean free path λ, which isn't calculated. Correlations that make electrons heavier are left out."], "values": {"plasma_frequency_eV": 4.95, "rms_fermi_velocity_1e5_m_per_s": 5.54, "resistivity_times_mean_free_path_1e-16_ohm_m2": 11.7, "lowest_plasma_frequency_eV": 3.01, "highest_plasma_frequency_eV": 5.67, "resistivity_times_mean_free_path_along_best_axis_1e-16_ohm_m2": 8.89, "resistivity_times_mean_free_path_along_worst_axis_1e-16_ohm_m2": 32.5}, "structure": {"cell": {"a": 4.68, "c": 14.179}, "sites": [["La", "3a", 0, 0, 0], ["Rh", "6c", 0, 0, 0.205], ["Bi", "3b", 0, 0, 0.5]], "relaxed_in": "r²SCAN", "starting_structure": "a calculated one from the Alexandria database"}, "ground_state": {"method": "r²SCAN", "program": "dft", "energy_above_hull_meV_per_atom": 111, "magnetic_order": "none"}, "notes_on_the_results": {"notes": ["The plasma frequency is 5.67 eV in the ab plane and 3.01 along c, with a root mean square of 4.95. On their own k-mesh, these sums have 0.68 states per eV and atom at the Fermi level.", "The resistivity times λ is 8.89 × 10⁻¹⁶ Ω m² in the ab plane and 32.5 along c, with a harmonic mean of 11.7."]}, "run_times": {"this_property": ["r²SCAN single point with band energies, 4 runs (4 atoms, 675 k-points): from 12 s (bands at 94 k-points) to 47 s (bands at 320 k-points) on 4 vCPUs (Intel Xeon), summing to 1.7 min.", "r²SCAN single point with band energies (4 atoms, 675 k-points, bands at 627 k-points): 11 s on 16 vCPUs (Intel Xeon).", "BoltzTraP2, band interpolation and Boltzmann transport, 3 runs (4 atoms, 4 bands): from 7 s (94 irreducible k-points) to 9 s (627 irreducible k-points) on 4 vCPUs (AMD EPYC), summing to 23 s.", "Together these used 11 vCPU-minutes."]}}